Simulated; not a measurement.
{"formula": "Rb3BiPa2O9", "space_group": "P-3m1", "property": "relaxed structure and formation energy", "method": {"name": "r²SCAN", "program": "dft", "known_error": "On compounds of Pa to Cm in our tests, with or without rVV10, it missed over 50 measured formation enthalpies by 0.07 to 0.08 eV per atom and 147 volumes by 2.2% on average. Its competing phases and elements may have used any of our builds. Put on one zero, their energies agreed within 0.13 meV per atom in nine of ten, but about one magnetic run in fifty ended in another state."}, "notes": ["A learned potential took the relaxation's first steps, and DFT finished it. No distortion of lower symmetry was looked for, except any that an order of spins or orbitals brings, so the crystal may be unstable against one.", "The values with spin–orbit coupling rest on a further run, with no atom moved. All the others leave it out. With Pa to Cm we haven't tested the coupling's effect on the formation energy against measurement, and it can differ much between functionals and between programs.", "The hull is built from a list of measured and predicted phases of these elements, in the same method. Most of those were relaxed by a learned potential and then loosely by DFT, which in a few left the potential's cell as it was.", "In our tests the cohesive energies of Th to Cm missed by up to 1 eV per atom.", "Without spin–orbit coupling, which lowers free atoms of Tl, Pb, Bi and Po, the cohesive energy is too high.", "A label such as Rb1 counts that element's sites, in the structure's order.", "The formation energy is relative to bcc Rb, rhombohedral Bi, tetragonal Pa and O₂ molecules.", "Our list of phases has no other structure of this formula, so none was compared.", "Few compounds of Pa have been made, so a missing competing phase is likelier than usual.", "Protactinium has no stable isotope, so this crystal is radioactive.", "Where empty 5f levels set the gap, that in r²SCAN can be far narrower than a hybrid functional's, and we haven't tested it against measurement.", "With spin–orbit coupling a gap in r²SCAN is usually too narrow, so it needn't be nearer the real one than the gap without."], "values": {"formation_energy_eV_per_atom": -2.673, "energy_above_hull_meV_per_atom": 0, "cohesive_energy_eV_per_atom": 5.53, "band_gap_eV": 2.19, "gap_is_direct": false, "least_direct_gap_eV": 2.37, "density_g_per_cm3": 7.34, "volume_Å3_per_atom": 16.17, "magnetic_order": "none", "formation_energy_with_spin_orbit_eV_per_atom": -2.656, "band_gap_with_spin_orbit_eV": 1.84, "least_direct_gap_with_spin_orbit_eV": 2.15, "dimensions_of_bonding": 3, "is_polar": false, "nearest_neighbours_Å": {"Bi–O": 2.13, "Pa–O": 2.17, "Rb–O": 3.04}, "neighbours": {"Rb1": "12 O at 3.06 Å [RbO₁₂ cuboctahedron]", "Rb2": "12 O (3 at 3.04, 6 at 3.06 and 3 at 3.07 Å) [RbO₁₂ cuboctahedron]", "Bi": "6 O at 2.13 Å [BiO₆ octahedron]", "Pa": "6 O (3 at 2.17 and 3 at 2.18 Å) [PaO₆ octahedron]", "O1": "2 Pa at 2.18 Å (180° apart) and 4 Rb (2 at 3.06 and 2 at 3.07 Å)", "O2": "1 Bi at 2.13 Å, 1 Pa at 2.17 Å and 4 Rb (1 at 3.04 and 3 at 3.06 Å)"}, "shortest_distances_of_other_pairs_Å": {"Rb–Pa": 3.69, "Rb–Bi": 3.74}, "lowest_mixture_of_other_formulas": [{"formula": "Rb2BiPaO6", "space_group": "Fm-3m", "share_of_atoms": 0.667, "formation_energy_eV_per_atom": -2.33, "structure_is_from": "our own calculations"}, {"formula": "RbPaO3", "space_group": "Pm-3m", "share_of_atoms": 0.333, "formation_energy_eV_per_atom": -3.357, "structure_is_from": "the Materials Project"}], "energy_above_that_mixture_meV_per_atom": 0}, "structure": {"cell": {"a": 6.114, "c": 7.492}, "sites": [["Rb", "1a", 0, 0, 0], ["Rb", "2d", "1/3", "2/3", 0.3355], ["Bi", "1b", 0, 0, 0.5], ["Pa", "2d", "1/3", "2/3", 0.8283], ["O", "3e", 0.5, 0, 0], ["O", "6i", 0.1643, 0.8357, 0.6641]], "relaxed_in": "r²SCAN", "before_relaxation": {"source": "a calculated one from the Alexandria database", "space_group": "P-3m1", "cell": {"a": 6.179, "c": 7.571}, "sites": [["Rb", "1a", 0, 0, 0], ["Rb", "2d", "1/3", "2/3", 0.3358], ["Bi", "1b", 0, 0, 0.5], ["Pa", "2d", "1/3", "2/3", 0.8299], ["O", "3e", 0.5, 0, 0], ["O", "6i", 0.166, 0.834, 0.6664]]}}, "notes_on_the_results": {"notes": ["Through its 6 O, Bi shares corners with 6 Pa. Through its 6 O, Pa shares corners with 3 Bi and 3 Pa (Pa–O–Pa 180°). That count leaves out Rb.", "No moments survive from a start with parallel spins.", "The band gap is indirect, from A to K. The least direct gap lies at K."]}, "run_times": {"relaxation_and_ground_state": ["The learned potential PET-MAD, first guess at the structure, which DFT may not use (15 atoms): 12 s on 4 vCPUs (AMD EPYC).", "r²SCAN single point, 3 runs (15 atoms): from 9 s (36 k-points) to 21 s (144 k-points) on 4 vCPUs (Intel Xeon), summing to 47 s.", "r²SCAN relaxation (15 atoms, 36 k-points, 6 steps): 26 s on 4 vCPUs (Intel Xeon).", "r²SCAN single point with band energies, 2 runs (15 atoms, 36 k-points): 7 s (bands at 7 k-points) and 19 s (bands at 39 k-points) on 4 vCPUs (Intel Xeon).", "r²SCAN+SOC single point with band energies, 2 runs (15 atoms, 36 k-points): 10 s (bands at 9 k-points) and 11 s (with a search for the band edges over many further k-points) on 16 vCPUs (Intel Xeon).", "Together these used 13 vCPU-minutes."]}}